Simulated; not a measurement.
{"formula": "Ag3SnTe2", "space_group": "C2/m", "property": "relaxed structure and formation energy", "method": {"name": "r²SCAN+rVV10", "program": "dft"}, "notes": ["A learned potential took the relaxation's first steps, and DFT finished it. No distortion of lower symmetry was looked for, except any that an order of spins or orbitals brings, so the crystal may be unstable against one.", "The values with spin–orbit coupling rest on a further run, with no atom moved. All the others leave it out.", "The hull is built from a list of measured and predicted phases of these elements, in the same method. Most of those were relaxed by a learned potential and then loosely by DFT, which in a few left the potential's cell as it was.", "In our tests the cohesive energies of 22 transition metals missed by 0.4 eV per atom on average, and a compound carries its elements' errors in proportion.", "The states at the Fermi level are averaged over about 0.1 eV.", "A label such as Ag1 counts that element's sites, in the structure's order.", "The formation energy is relative to fcc Ag, grey Sn and trigonal Te.", "Our list of phases has no other structure of this formula, so none was compared.", "r²SCAN+rVV10 puts Cu's and Ag's filled d levels too high, so such a compound's gap is typically 0.6 to 1.1 eV too narrow, and can close."], "values": {"formation_energy_eV_per_atom": -0.009, "energy_above_hull_meV_per_atom": 130, "cohesive_energy_eV_per_atom": 3.01, "band_gap_eV": 0.0, "states_at_fermi_level_per_eV_per_atom": 0.07, "unenhanced_sommerfeld_coefficient_mJ_per_K2_per_mol_of_atoms": 0.16, "density_g_per_cm3": 7.04, "volume_Å3_per_atom": 27.42, "magnetic_order": "none", "formation_energy_with_spin_orbit_eV_per_atom": -0.002, "band_gap_with_spin_orbit_eV": 0.0, "states_at_fermi_level_with_spin_orbit_per_eV_per_atom": 0.07, "dimensions_of_bonding": 3, "is_polar": false, "nearest_neighbours_Å": {"Ag–Te": 2.73, "Ag–Sn": 2.74}, "neighbours": {"Ag1": "4 Te (1 at 2.83, 1 at 2.91 and 2 at 3.10 Å) and 5 Ag (1 at 2.84, 2 at 3.02 and 2 at 3.17 Å) [AgTe₄ tetrahedron, angles 91 to 121°]", "Ag2": "3 Te (1 at 2.73 and 2 at 2.91 Å), 1 Sn at 2.74 Å and 2 Ag at 3.02 Å", "Ag3": "4 Te (1 at 2.82, 2 at 2.86 and 1 at 2.94 Å) and 4 Ag (2 at 3.08 and 2 at 3.17 Å) [AgTe₄ tetrahedron, angles 91 to 117°]", "Sn": "1 Ag at 2.74 Å, 1 Sn at 2.92 Å and 2 Te at 2.96 Å [2 more Te at 3.99 Å]", "Te1": "7 Ag at 2.83 to 2.94 Å", "Te2": "4 Ag (1 at 2.73, 1 at 2.82 and 2 at 3.10 Å) and 2 Sn at 2.96 Å"}, "lowest_mixture_of_other_formulas": [{"formula": "AgSnTe2", "space_group": "R-3m", "share_of_atoms": 0.667, "formation_energy_eV_per_atom": -0.208, "structure_is_by_analogy": true}, {"formula": "Ag", "share_of_atoms": 0.333}], "energy_above_that_mixture_meV_per_atom": 130}, "structure": {"cell": {"a": 15.627, "b": 4.407, "c": 12.143, "beta": 128.11}, "sites": [["Ag", "4i", 0.0102, 0, 0.1247], ["Ag", "4i", 0.3227, 0, 0.7294], ["Ag", "4i", 0.3331, 0, 0.0378], ["Sn", "4i", 0.1021, 0, 0.5194], ["Te", "4i", 0.2014, 0, 0.1355], ["Te", "4i", 0.4731, 0, 0.6835]], "relaxed_in": "r²SCAN+rVV10", "before_relaxation": {"source": "a calculated one from the Alexandria database", "space_group": "C2/m", "cell": {"a": 15.907, "b": 4.524, "c": 12.151, "beta": 127.99}, "sites": [["Ag", "4i", 0.0116, 0, 0.1279], ["Ag", "4i", 0.3218, 0, 0.733], ["Ag", "4i", 0.3349, 0, 0.0415], ["Sn", "4i", 0.1023, 0, 0.5211], ["Te", "4i", 0.1993, 0, 0.1316], ["Te", "4i", 0.4691, 0, 0.6815]]}}, "notes_on_the_results": {"notes": ["Through its 4 Te, Ag1 shares edges with 5 Ag, and corners with 8 Ag (Ag–Te–Ag 91 to 159°). Through its 3 Te, Ag2 shares edges with 3 Ag, and corners with 9 Ag (Ag–Te–Ag 99 to 166°). Through its 4 Te, Ag3 shares edges with 5 Ag, and corners with 11 Ag (Ag–Te–Ag 100 to 166°). That count leaves out Sn.", "No lower state came from starting with parallel spins.", "It has no gap, as the valence and conduction bands overlap, by at least 0.40 eV.", "With spin–orbit coupling it has no gap, as the valence and conduction bands overlap by at least 0.36 eV. Without it there is none, as they overlap by at least 0.40 eV. The two overlaps come from different k-points, so a change in them needn't all be the coupling's."], "on_the_method": {"known_error": "On compounds with a large volume per atom in our tests, it missed measured formation enthalpies by 0.06 eV per atom and volumes by 1.7% on average. Its competing phases and elements may have used any of our builds. Put on one zero, their energies agreed within 0.13 meV per atom in nine of ten, but about one magnetic run in fifty ended in another state."}}, "run_times": {"relaxation_and_ground_state": ["The learned potential PET-MAD, first guess at the structure, which DFT may not use (12 atoms): 15 s on 4 vCPUs (AMD EPYC).", "r²SCAN+rVV10 single point (12 atoms, 36 k-points, spin-polarised): 39 s on 4 vCPUs (Intel Xeon).", "r²SCAN+rVV10 single point, 4 runs (12 atoms): from 8 s (108 k-points, light settings) to 23 s (108 k-points, spin-polarised, light settings) on 16 vCPUs (Intel Xeon), summing to 57 s.", "r²SCAN+rVV10 relaxation (12 atoms, 120 k-points, 7 steps): 19 s on 16 vCPUs (Intel Xeon).", "r²SCAN+rVV10 single point with band energies, 3 runs (12 atoms, 160 k-points): from 18 s (bands at 37 k-points) to 32 s (bands at 225 k-points) on 16 vCPUs (Intel Xeon), summing to 70 s.", "r²SCAN+rVV10 single point with density of states (12 atoms, 81 k-points, 648-point k-mesh for the density of states): 33 s on 16 vCPUs (Intel Xeon).", "r²SCAN+rVV10+SOC single point with density of states (12 atoms, 81 k-points, 648-point k-mesh for the density of states): 8.0 min on 16 vCPUs (Intel Xeon).", "r²SCAN+rVV10+SOC single point with band energies (12 atoms, 81 k-points, bands at 12 k-points): 47 s on 16 vCPUs (Intel Xeon).", "Together these used 3.2 vCPU-hours."]}}